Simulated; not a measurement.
{"formula": "FeB", "space_group": "Cmcm", "property": "magnetocrystalline anisotropy and orbital moments", "method": {"name": "r²SCAN with spin–orbit coupling, in the projected form, by second variation, summed by tetrahedra", "program": "dft", "known_error": "On 20 ferromagnetic metals in our tests, given their measured structures and orders, it had the measured easy direction for 16 and the anisotropy constant within a factor of two for 10, but another order can reverse its sign. r²SCAN has no unique form for spins that can tilt. On 60 random magnets with small cells, in the DFT code but with smearing, older PAW data and coarser k-meshes, the spin–orbit part in its multicollinear form, which we trust less, differed from the projected form's by a median of 21%, and had the other sign for 6. In the projected form, second variation came within 10% of self-consistent runs for 56 of the 58 of those that had both."}, "notes": ["These values belong to the calculated collinear order, which may well not be the real one, and another order would have others.", "The anisotropy field is 2K/M, the magnetic hardness is √(K/μ₀M²), and the bound on the energy product is for a coercivity as large as that field.", "The anisotropy is for 0 K, and includes the dipolar energy. We haven't tested the orbital moments against measurements.", "The remaining notes are on the crystal's structure and ground state.", "r²SCAN can give a metal moments that are too large, or that the real one lacks, and can choose the wrong order."], "structure": {"cell": {"a": 2.905, "b": 7.593, "c": 2.922}, "sites": [["Fe", "4c", 0, 0.1457, 0.25], ["B", "4c", 0, 0.4336, 0.25]], "relaxed_in": "r²SCAN", "starting_structure": "a calculated one from the Materials Project"}, "values": {"anisotropy_constant_MJ_per_m3": 0.6, "anisotropy_energy_meV_per_magnetic_atom": 0.06, "easy_axis": "c", "hard_axis": "b", "direction_is_clear_of_the_k_point_error": true, "anisotropy_field_T": 1.1, "magnetic_hardness_parameter": 0.62, "bound_on_the_energy_product_kJ_per_m3": 385, "spin_magnetisation_T": 1.39, "orbital_moments_μB": {"spins along c": {"Fe": 0.027}, "spins along a": {"Fe": 0.038}}}, "measured": ["Measured on FeB (Pnma): magnetic anisotropy constant 0.4 MJ/m³ (an effective constant for the orthorhombic crystal, at room temperature).", "Measured on FeB (FeB type, Pnma): saturation moment per atom 0.56 μB (bulk magnetic measurements).", "Measured on FeB (Pnma): saturation moment per atom 0.56 μB (extrapolated to 0 K)."], "ground_state": {"method": "r²SCAN", "program": "dft", "energy_above_hull_meV_per_atom": 0, "magnetic_order": "ferromagnetic"}, "notes_on_the_results": {"notes": ["Spin–orbit coupling is added to the collinear state by second variation. In r²SCAN the spin moments within atomic spheres are Fe 2.00, B −0.05 μB.", "The easiest direction is c. Spins along a cost 0.060 meV per magnetic atom more, and along b, the hardest, 0.073. The barrier between the first two is K = 0.60 MJ/m³, to within about 0.03 from the k-points and how they are summed.", "In meV per magnetic atom, the energy along a less that along c is made of +0.058 from spin–orbit coupling in second variation with smearing, −0.001 from removing the smearing and +0.004 from the dipolar fields between the atoms (without a sample's shape). Half the change in each element's spin–orbit energy is Fe +0.057, B +0.000. That splits what two elements cause together equally between them, and would add up to the first part if second order were exact.", "Orbital moments are means over a site's atoms, projected on orthogonalised (Löwdin) atomic orbitals, in second variation, and positive where parallel to the atom's spin.", "The dipolar part is summed over the spin density of the run without spin–orbit coupling. It leaves out each atom's field on itself, taking an atom to be all the points that lie nearest to it.", "In its projected form, r²SCAN sees the spin density only along the direction that is being tested, so a tilt of the spins away from that direction has no exchange field.", "The finest k-mesh has 12,000 points. The directions' energies are summed on it by tetrahedra, which have no smearing but converge more slowly with the k-mesh. The density, the spin and orbital moments and the elements' shares have a Gaussian smearing of 0.1 eV. The PAW data and the cutoff, of 561 eV, are the defaults of the DFT code."]}, "run_times": {"this_property": ["r²SCAN single point (4 atoms, 1,500 k-points, spin-polarised): 11 s on 4 vCPUs (Intel Xeon).", "NumPy and SciPy, dipolar sum over the spin density: 2 s on 4 vCPUs (Intel Xeon).", "r²SCAN single point with force-theorem magnetic anisotropy, continued from the converged state (4 atoms, 1,500 k-points, 12,000-point k-mesh for the non-self-consistent bands, spin-polarised): 95 s on 4 vCPUs (Intel Xeon).", "Together these used 7.2 vCPU-minutes."]}}